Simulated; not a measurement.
{"formula": "Gd3WO6(BO3)", "space_group": "P6_3", "property": "Bader charges", "method": {"name": "r²SCAN, with Bader's analysis of the density", "program": "our DFT code", "known_error": "In our tests on over 100 crystals, our DFT code's and VASP's mean charges of an element differed by 0.01 e in the median, and by about 0.3 e at most, in perchlorates, where our DFT code's match a calculation with all the electrons."}, "notes": ["Sites are numbered by element in the order of the structure's list, and are given only where an element's atoms differ by 0.05 e or more.", "A Bader charge is not an oxidation state: in a salt it's usually smaller, and in an alloy it also counts how the atoms share the space.", "Our own script averages the atoms' charges, and gives any maximum of the density on a bond between two like atoms of a non-metal or metalloid to those atoms.", "The values leave out spin–orbit coupling.", "The remaining notes are on the crystal's structure and ground state.", "In a wide-gap oxide of Ti, V, Nb, Ta, Mo or W, the gap in r²SCAN is typically 0 to 15% below the measured edge of absorption, by our tests.", "r²SCAN can choose the wrong magnetic order, or give one to a crystal that really has none."], "caution": "The crystal's structure or ground state is in some doubt; see the notes after the results.", "values": {"mean_charges_e": {"Gd": 2.24, "W": 3.11, "B": 2.4, "O": -1.36}, "charges_of_unlike_sites_e": {"O1": -1.55, "O2": -1.3, "O3": -1.22}, "mean_basin_volumes_Å3": {"Gd": 14.1, "W": 8.9, "B": 1.4, "O": 13.2}}, "structure": {"cell": {"a": 8.555, "c": 5.414}, "sites": [["Gd", "6c", 0.083, 0.3583, 0], ["W", "2b", "1/3", "2/3", 0.4585], ["B", "2a", 0, 0, 0.3376], ["O", "6c", 0.0507, 0.1793, 0.3465], ["O", "6c", 0.1353, 0.619, 0.2282], ["O", "6c", 0.1988, 0.7312, 0.6648]], "relaxed_in": "r²SCAN", "starting_structure": "a calculated one from the Materials Project"}, "ground_state": {"method": "r²SCAN", "program": "our DFT code", "energy_above_hull_meV_per_atom": 0, "magnetic_order": "ferrimagnetic", "kind_of_order_is_decided_in_this_method": false}, "notes_on_the_results": {"notes": ["The remaining notes are on the crystal's structure and ground state.", "The magnetic order is undecided, since the lowest states are too close to rank with confidence.", "The gap depends on the order: in r²SCAN and on the same k-points, another state, with opposed spins and no net moment, has a gap that is 0.07 eV wider."]}, "run_times": {"this_property": ["Our DFT code, r²SCAN single point with Bader charges (28 atoms, 252 k-points, spin-polarised): 3.9 min on 16 vCPUs (AMD EPYC)."]}}